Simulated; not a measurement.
{"material": "amorphous Ge₄₉S₃₇Se₁₄", "nominal_atomic_percent": {"Ge": 49.0, "S": 37.0, "Se": 14.0}, "how_its_cells_were_made": "A learned potential (a NEP) cooled 6 melts of about 100 atoms (starting temperature 1200 K) at 0.7 K/ps, under 0.3 GPa, and another, PET-MAD, annealed them. VASP, in r²SCAN+rVV10 without spin, then relaxed each glass's atoms and volume at 0 K. The melts were cooled under a load, which was chosen to bring six trial glasses near their measured densities. So fast a quench leaves more disorder than a real glass has, and the composition may really crystallise or unmix.", "cell": "Number 4 of 6. One cell's values scatter about the glass's.", "atoms_in_the_cell": {"Ge": 49, "S": 37, "Se": 14}, "structure": {"method": "A learned potential's quench, last relaxed in r²SCAN+rVV10 by our DFT code.", "cubic_cell_side_angstrom": 13.465, "positions_angstrom": {"Ge": [[6.48, 10.07, 7.62], [12.85, 0.14, 0.31], [4.38, 8.32, 2.18], [11.66, 6.06, 10.96], [6.77, 11.91, 4.35], [8.91, 1.33, 4.98], [12.65, 1.85, 9.37], [12.43, 13.46, 11.23], [9.36, 2.86, 10.76], [3.86, 8.77, 9.45], [1.39, 1.48, 0.63], [3.37, 11.63, 7.38], [8.37, 10.33, 3.2], [11.31, 2.01, 5.33], [7.82, 13.39, 11.85], [10.86, 9.41, 11.18], [5.48, 4.32, 8.09], [5.48, 7.86, 12.48], [6.39, 4.75, 4.51], [4.53, 13.19, 3.49], [1.21, 12.35, 4.24], [11.75, 9.86, 1.49], [6.0, 3.0, 11.66], [0.13, 10.06, 7.92], [1.43, 12.77, 8.63], [11.17, 4.52, 2.32], [2.7, 9.36, 6.14], [11.16, 3.03, 7.71], [12.99, 6.16, 1.83], [2.43, 11.54, 0.92], [3.05, 3.47, 5.98], [5.75, 1.62, 5.55], [10.88, 7.97, 4.8], [12.39, 6.15, 7.64], [2.66, 9.57, 12.77], [12.61, 13.31, 7.83], [12.27, 2.43, 2.97], [5.88, 7.67, 5.0], [1.99, 5.69, 1.64], [10.82, 11.72, 10.29], [8.28, 7.46, 6.09], [3.67, 4.8, 13.2], [1.24, 7.03, 5.12], [8.9, 9.04, 12.62], [2.92, 1.69, 11.01], [12.02, 7.12, 13.19], [8.19, 3.87, 2.92], [5.42, 12.1, 8.76], [8.43, 10.85, 0.75]], "S": [[5.49, 8.08, 8.14], [0.15, 11.69, 1.21], [4.71, 3.23, 4.09], [12.55, 0.12, 5.62], [0.59, 10.43, 5.57], [3.73, 7.26, 11.15], [7.72, 4.32, 11.08], [8.18, 1.54, 2.91], [11.22, 3.89, 11.46], [11.1, 11.65, 8.05], [1.52, 3.01, 12.48], [4.95, 9.74, 0.11], [10.36, 7.56, 9.91], [2.2, 8.09, 1.22], [4.61, 2.17, 7.5], [11.34, 0.75, 1.82], [1.98, 8.3, 8.24], [12.08, 8.3, 7.0], [9.45, 1.31, 12.39], [13.07, 7.74, 3.47], [8.6, 9.41, 7.24], [3.19, 0.18, 0.47], [9.48, 1.82, 8.78], [8.23, 12.84, 5.89], [6.23, 0.98, 10.71], [3.84, 5.43, 6.92], [5.68, 10.21, 5.46], [13.45, 5.89, 9.62], [10.01, 7.7, 0.67], [0.91, 12.31, 10.84], [9.98, 4.69, 4.21], [2.74, 5.92, 3.73], [10.52, 11.52, 0.34], [7.03, 12.56, 0.31], [3.22, 11.14, 3.06], [4.24, 10.76, 10.34], [12.8, 9.02, 12.27]], "Se": [[0.11, 4.94, 6.03], [1.2, 2.44, 2.82], [10.19, 5.22, 7.77], [9.32, 4.3, 0.85], [5.55, 6.38, 0.86], [1.56, 1.86, 8.8], [7.69, 3.22, 6.13], [7.85, 8.01, 3.37], [8.41, 11.69, 10.34], [4.18, 3.88, 10.4], [10.68, 10.42, 3.92], [5.27, 2.94, 0.42], [7.39, 7.88, 11.17], [3.06, 13.38, 5.64]]}}, "density": {"method": "The volume that VASP's r²SCAN+rVV10 gave after the learned potential's quench.", "known_error": "It was about 4% under the measured density in 32 chalcogenide glasses and films.", "g_per_cm3": 3.98}, "thermal_conductivity": {"method": "Calculated by the harmonic theory of Allen and Feldman, in r²SCAN+rVV10 without spin, by our plane-wave PAW DFT code. That relaxed the cell's atoms again at its volume, to 0.003 eV/Å, and found its force constants by perturbation theory, at 300 eV and Γ. They were interpolated to 4×4×4 wavevectors. The long-ranged forces of the Born charges are left out in this cell, where the filled and empty levels at that k-point, which may be a defect's, lie within 0.5 eV, and the levels there are smeared by 0.05 eV. A mode's diffusivity sums its couplings to the others by the heat flux, and we gave that sum's delta function a Gaussian's standard deviation of 0.51 meV, which is four spacings of the lower half of the modes. The modes have Bose–Einstein statistics, and the structure is frozen at every temperature. Anharmonicity, the long free paths of sound waves, any electrons' heat and a film's interfaces are left out.", "known_error": "It usually reads low, and it failed its check on changes. For about 35 chalcogenide glasses and films at room temperature, it gave a median of about 0.75 of the measured value, and 0.6 to 1.15 for eight in ten. Most bulk selenides read about 0.7, as did Ge₂Sb₂Te₅, the best-measured film, while one laboratory's films and two Te-rich glasses mostly read high. It followed the changes among bulk Ge–Ga–Se glasses, but among like tellurides it did worse than assuming none. Other temperatures are unchecked, and many such glasses soften or crystallise below 600 K.", "at_300_k_w_per_m_k": 0.231, "along_x_y_and_z_at_300_k_w_per_m_k": [0.225, 0.229, 0.237], "by_temperature_w_per_m_k": {"100 K": 0.197, "150 K": 0.215, "200 K": 0.224, "250 K": 0.228, "300 K": 0.231, "400 K": 0.233, "500 K": 0.234, "600 K": 0.235}}, "run_times": ["r²SCAN+rVV10 relaxation, perturbation theory and Allen–Feldman sums in our DFT code (100 atoms): 677 s on 16 vCPUs (AMD EPYC)."]}